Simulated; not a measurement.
{"formula": "La2Ti2O7", "space_group": "P2_1", "property": "an insulator's band gap by Slater's half-occupation idea, a semilocal stand-in for GW", "method": {"name": "the DFT-1/2 method, starting from the crystal as relaxed in r²SCAN", "program": "VASP 6.6.1; Quantum ESPRESSO 7.5 for the free atoms' tabulated potentials", "run_in": "PBEsol-1/2", "in_general": "Ferreira, Marques and Teles's method (2008) adds to PBEsol the change in an atom's potential on losing half an electron, cut off to give the widest gap. It is self-consistent, without spin–orbit coupling. Against Tran and Blaha's measured gaps (2017), ours average 0.3 eV too wide for 32 semiconductors (at worst 1.0), and too narrow for five wide-gap oxides (0.5), seven wide-gap halides (1.0), and copper(I) oxide and halides (0.9). Quantum ESPRESSO's atomic code gives that change in the potential, and VASP the levels. Our own scripts trim the change, add it to the PAW data, choose the shells and radii, and find the band edges.", "caveats": ["Its base functional and its rule for d shells were kept here partly because the alternatives overshot measured gaps further, and this crystal may have been among those compared."]}, "structure": {"cell": {"a": 7.784, "b": 5.564, "c": 13.078, "beta": 98.57}, "sites": [["La", "2a", 0.1474, 0, 0.0819], ["La", "2a", 0.2267, 0.5906, 0.4026], ["La", "2a", 0.2792, 0.0963, 0.6148], ["La", "2a", 0.3505, 0.5429, 0.8894], ["Ti", "2a", 0.0318, 0.5845, 0.6193], ["Ti", "2a", 0.0775, 0.0533, 0.8225], ["Ti", "2a", 0.4168, 0.5491, 0.1741], ["Ti", "2a", 0.4726, 0.0858, 0.379], ["O", "2a", 0.0334, 0.3308, 0.5178], ["O", "2a", 0.0297, 0.8959, 0.686], ["O", "2a", 0.0864, 0.7929, 0.9076], ["O", "2a", 0.1033, 0.3861, 0.7266], ["O", "2a", 0.1216, 0.2734, 0.9303], ["O", "2a", 0.1741, 0.6319, 0.1952], ["O", "2a", 0.2233, 0.0508, 0.3924], ["O", "2a", 0.2733, 0.6612, 0.5932], ["O", "2a", 0.3274, 0.0217, 0.8084], ["O", "2a", 0.3834, 0.2782, 0.1028], ["O", "2a", 0.4033, 0.7633, 0.0611], ["O", "2a", 0.4381, 0.4001, 0.3154], ["O", "2a", 0.476, 0.3302, 0.5197], ["O", "2a", 0.4897, 0.8919, 0.2704]], "relaxed_in": "r²SCAN", "starting_structure": "a measured one from the Crystallography Open Database"}, "values": {"band_gap_in_PBEsol-1/2_in_eV": 4.23, "excess_of_the_least_direct_gap_over_the_band_gap_in_PBEsol-1/2_in_eV": 0.1}, "notes_on_the_results": {"notes": ["Band gap in PBEsol-1/2, by VASP, on the structure that r²SCAN gave: 4.23 eV, indirect, from the zone-boundary point k = (0.5, 0.5, −0.5) to Γ. The least direct gap is 4.34 eV, at a point near k = (0, 0, 0.17). Here k is in the reciprocal axes of the conventional cell.", "In plain PBEsol, the valence top's projection on the atoms' orbitals is 93% O p. Half an electron was taken from O 2p.", "The radius was scanned on a coarser k-mesh, where plain PBEsol gives a gap of 2.87 eV. With O 2p's potential cut off at 1.24, 1.45 and 1.70 Å, the gap is 4.11, 4.26 and 4.02 eV, so 1.43 Å was taken, at the peak of a curve through those.", "With the correction, the projection is 93% O p at the valence top, and 89% Ti d at the conduction bottom.", "Band gap in r²SCAN itself, by our DFT code in the ground state: 3.31 eV, indirect, from a point near k = (0, 0.18, 0) to Γ."]}, "run_times": {"this_calculation": ["VASP, PBEsol-1/2 ground state and band-edge search, with the coarser runs that choose the correction (44 atoms, 18 k-points): 6.1 h on 16 vCPUs (AMD EPYC)."]}}